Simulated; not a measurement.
{"formula": "ZnFe2O4", "space_group": "Fd-3m", "property": "each d shell's own U and V, and the gap and moments with them", "method": {"name": "linear response for U and V, starting from the crystal as relaxed in r²SCAN+U (U = 2.5 eV on Fe)", "program": "dft", "settings": {"element": "Fe"}, "run_in": "PBEsol+U+V", "as_run": ["The DFT code calculated U and V by linear response in PBEsol, in the ground state's magnetic order and with no atom moved, and repeated that until they were self-consistent."], "by_quantity": ["band gap, spin moment of Fe: PBEsol with its own U and V"], "in_general": "U, the repulsion within a d shell, and V, that with the ligands' p shells, come from their occupations' response to shifted levels, self-consistently in PBEsol, on the ground state's structure and magnetic order. A U belongs to its functional and orbitals, here the 2+ ions'. Gaps missed measured ones by 0.7 eV on average. A 3d oxide's valence top can be falsely O p, as in LiCoO₂. The DFT code calculates the states, their responses and each U and V. Our own scripts take means, gaps and orbitals' shares from its outputs, and the middle of any V that it gives only as a range.", "caveats": ["U and V are calculated, but the orbitals on which they act were chosen here partly for giving gaps nearer to some measured ones, perhaps including this crystal's."]}, "notes": ["The DFT code calculated U and V by linear response in PBEsol, in the ground state's magnetic order and with no atom moved, and repeated that until they were self-consistent."], "structure": {"origin_choice": 2, "cell": {"a": 8.449}, "sites": [["Zn", "8a", 0.125, 0.125, 0.125], ["Fe", "16d", 0.5, 0.5, 0.5], ["O", "32e", 0.26, 0.26, 0.26]], "relaxed_in": "r²SCAN+U (U = 2.5 eV on Fe)", "starting_structure": "a measured one from the Crystallography Open Database"}, "values": {"mean_U_by_linear_response_in_eV": 5.78, "mean_V_to_the_ligands_by_linear_response_in_eV": 0.87, "band_gap_by_PBEsol+U+V_in_eV": 2.26, "largest_moment_of_an_atom_by_PBEsol+U+V_in_μB": 3.95, "d_share_of_the_valence-band_top_by_PBEsol+U+V_in_%": 15}, "notes_on_the_results": {"notes": ["U: Fe 5.78 eV. V: Fe–O 0.87 eV at 2.03 Å.", "Raising the d levels of one Fe atom drives electrons out of its shell at 0.184 per eV with the potential held, and at 0.0922 once the other electrons have responded. U is roughly the difference of those two rates' reciprocals.", "Occupations of the natural d orbitals, out of 1: Fe, 5.75 electrons, majority 1.00 × 5 and minority 0.28 × 2, 0.07 × 3.", "Band gap: U and V give 2.26 eV, the same U alone gives 2.09 eV, and plain PBEsol gives none.", "Moments within atomic spheres, with U and V, with the same U alone and with neither, in turn: Fe 3.95, 4.00 and 3.62 μB.", "Within 0.3 eV of the k-mesh's band edges, the valence band is 81% O p and 15% Fe d, and the conduction band 92% Fe d and 4% O p. Here d is counted on the 2+ ions' orbitals. So large a U sinks the filled d levels too far: the top came out mostly O p even in oxides whose real top is a 3d shell's, such as LiCoO₂, so this can't show whether the real top is d or p."]}, "run_times": {"this_calculation": ["PBEsol+U+V self-consistent Hubbard parameters by DFPT with ground states and bands (28 atoms, 2×2×2 k-mesh, 2-point q-mesh, spin-polarised): 11 min on 32 vCPUs (Intel Xeon)."]}}